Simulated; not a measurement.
{"formula": "C20H12CuN2O4", "space_group": "C2/c", "property": "vacancy", "of": {"defect": "H vacancy", "site": ["H", "8f", 0.157, 0.1935, 0.3954], "charge": 0}, "method": {"name": "r²SCAN+rVV10 supercell, relaxed in a fixed cell", "program": "dft", "known_error": "In 25 pure metals the vacancy's energy was 0.3 eV from the measured one on average and up to 1.1 eV off, and five vacancies other than O's in compounds with a gap were 0.2 to 1.1 eV too low; no alloy or metallic compound was checked, and of magnetic compounds only two oxides, whose O vacancies were 0.3 and 0.9 eV too high."}, "notes": ["It is in a ferromagnetic supercell of 78 atoms that repeats every 8.7 Å.", "In the compound the chemical potential of H is at most its element's, and wherever it is lower, the vacancy costs less by as much.", "Only the neutral defect was calculated, though in a crystal with a gap a charged one may cost less.", "An element's sites are numbered in the order in which the structure lists them.", "The remaining notes are on the crystal's structure and ground state.", "r²SCAN binds monovalent Cu in oxides too weakly against divalent Cu and the metal, by about 0.1 eV for each Cu atom in our test against measurement. So it makes Cu₂O unstable against CuO and Cu, though the real one is stable.", "Without a U, the gap in r²SCAN+rVV10 of a compound with moments on an open d shell can be several times too narrow.", "r²SCAN+rVV10 can choose the wrong magnetic order, or give one to a crystal that really has none."], "caution": "The crystal's structure or ground state is in some doubt; see the notes after the results.", "values": {"formation_energy_with_its_atom_put_in_its_element_eV": 2.52, "the_same_with_no_atom_moved_eV": 2.63, "element_as": "H₂ molecules", "change_of_net_moment_muB": -1.0}, "structure": {"cell": {"a": 13.092, "b": 11.524, "c": 12.188, "beta": 111.05}, "sites": [["N", "8f", 0.0955, 0.2374, 0.2201], ["H", "8f", 0.0136, 0.3376, 0.6622], ["H", "8f", 0.0208, 0.3564, 0.4651], ["H", "8f", 0.1076, 0.1879, 0.7978], ["H", "8f", 0.157, 0.1935, 0.3954], ["H", "8f", 0.2249, 0.0646, 0.9586], ["H", "8f", 0.206, 0.4442, 0.6253], ["Cu", "4e", 0, 0.3568, 0.25], ["C", "8f", 0.0321, 0.2921, 0.0175], ["C", "8f", 0.0359, 0.2802, 0.907], ["C", "8f", 0.0991, 0.2222, 0.1105], ["C", "8f", 0.1049, 0.1967, 0.8853], ["C", "8f", 0.1621, 0.1775, 0.3098], ["C", "8f", 0.1706, 0.1274, 0.9741], ["C", "8f", 0.1707, 0.1386, 0.0896], ["C", "8f", 0.175, 0.4892, 0.3203], ["C", "8f", 0.2382, 0.0985, 0.2975], ["C", "8f", 0.2423, 0.0766, 0.188], ["O", "8f", 0.0928, 0.4774, 0.2242], ["O", "8f", 0.1881, 0.4336, 0.4114]], "relaxed_in": "r²SCAN+rVV10", "starting_structure": "a measured one from the Crystallography Open Database"}, "ground_state": {"method": "r²SCAN+rVV10", "program": "dft", "energy_above_hull_meV_per_atom": 228, "magnetic_order": "ferromagnetic", "kind_of_order_is_decided_in_this_method": false}, "notes_on_the_results": {"notes": ["Of the sites that DFT relaxed, the cheapest is H4.", "Relaxing moves the nearest atom, C, by 0.03 Å outwards.", "The crystal's gap in r²SCAN+rVV10 is 1.72 eV, and the vacancy leaves no level deep in it, and no free electrons or holes.", "A learned potential (PET-OMat) gave DFT its first guesses, and found no other low minimum by pushing the atoms around this vacancy. Also relaxed: H5, 0.03 eV higher (its largest move is H's 0.25 Å); H3, 0.09 eV higher (its largest move is H's 0.31 Å); H1, 0.13 eV higher (its largest move is C's 0.19 Å); H2, 0.18 eV higher; H6, 0.18 eV higher.", "The remaining notes are on the crystal's structure and ground state.", "The crystal's relaxation moved far from the starting structure.", "Its cell's c ends 8% shorter than in the measured structure from which it began. The calculation leaves out thermal and zero-point expansion.", "The magnetic order is undecided, since the lowest states are too close to rank with confidence."]}, "run_times": {"this_property": ["The learned potential PET-OMat, relaxations of a supercell with a vacancy (77 atoms, 6 defect positions): 6.9 min on 16 vCPUs (AMD EPYC).", "r²SCAN+rVV10 relaxation in a fixed cell, 8 runs (9 k-points, spin-polarised): from 28 s (77 atoms, 5 steps) to 55 s (78 atoms, 7 steps) on 16 vCPUs (AMD EPYC), summing to 5.3 min.", "r²SCAN+rVV10 single point, 13 runs (spin-polarised): from 14 s (78 atoms, 9 k-points) to 47 s (77 atoms, 18 k-points) on 16 vCPUs, summing to 6.5 min.", "Together these used 5.0 vCPU-hours.", "Its runs, timed or not, include those on the perfect crystal, but not any shared ones behind its element's energy."]}}